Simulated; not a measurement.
{"formula": "Zr3NiGe2", "space_group": "Pnma", "property": "electric field gradients and quadrupole couplings", "method": {"name": "r²SCAN", "program": "our DFT code", "known_error": "In our tests on 74 crystals, 83 quadrupole couplings of various elements lay typically 10% from the measured ones, and within 25% four times in five, though small ones can be far off."}, "notes": ["The gradients are for atoms at rest. Vzz is the tensor's principal value of largest size. A coupling is the size of eQVzz/h, for the isotope's tabulated quadrupole moment Q (Stone, IAEA, INDC(NDS)-0833, 2021). A site's number counts its element's sites in the structure's order.", "The gradient at Ni is less sure than the known error says. In our repeats of gradients over 0.3 × 10²¹ V/m² that passed our other checks, our DFT code's and VASP's sizes differed by over a quarter at 17 of 48 sites of Ni and 12 of 44 of Ir, against 4% of all others."], "caution": "Some of these results are doubtful; see the notes after them.", "structure": {"cell": {"a": 10.764, "b": 3.896, "c": 10.48}, "sites": [["Zr", "4c", 0.0464, 0.25, 0.1222], ["Zr", "4c", 0.2087, 0.25, 0.8088], ["Zr", "4c", 0.3788, 0.25, 0.0653], ["Ni", "4c", 0.1388, 0.25, 0.3596], ["Ge", "4c", 0.308, 0.25, 0.509], ["Ge", "4c", 0.4794, 0.25, 0.8144]], "relaxed_in": "r²SCAN", "starting_structure": "a calculated one from the Alexandria database"}, "values": {"sites": {"Zr1": {"Vzz_1e21_V_per_m2": -3.18, "asymmetry": 0.22, "isotope": "91Zr", "quadrupole_coupling_size_MHz": 13.5, "highest_NQR_line_MHz": 4.01}, "Zr2": {"Vzz_1e21_V_per_m2": 7.08, "asymmetry": 0.23, "isotope": "91Zr", "quadrupole_coupling_size_MHz": 30.1, "highest_NQR_line_MHz": 8.94}, "Zr3": {"Vzz_1e21_V_per_m2": -3.78, "asymmetry": 0.09, "isotope": "91Zr", "quadrupole_coupling_size_MHz": 16.1, "highest_NQR_line_MHz": 4.81}, "Ni": {"Vzz_1e21_V_per_m2": 1.79, "asymmetry": 0.13, "isotope": "61Ni", "quadrupole_coupling_size_MHz": 7.02, "highest_NQR_line_MHz": 3.52}, "Ge1": {"Vzz_1e21_V_per_m2": 4.58, "asymmetry": 0.36, "Vzz_axis": "at 67° to its shortest bond (to Ni)", "isotope": "73Ge", "quadrupole_coupling_size_MHz": 21.7, "highest_NQR_line_MHz": 3.58}, "Ge2": {"Vzz_1e21_V_per_m2": 1.68, "asymmetry": 0.81, "Vzz_axis": "at 74° to its shortest bond (to Ni)", "isotope": "73Ge", "quadrupole_coupling_size_MHz": 7.98, "highest_NQR_line_MHz": 1.26}}}, "ground_state": {"method": "r²SCAN", "program": "our DFT code", "energy_above_hull_meV_per_atom": 31, "magnetic_order": "none"}, "notes_on_the_results": {"notes": ["By Löwdin's projections, Ge1's p orbital along the axis of Vzz holds 1.10 electrons, and the two across it 1.11 each on average; Ge2's p orbital along the axis of Vzz holds 1.10 electrons, and the two across it 1.13 each on average. These counts move charge from anions to cations, so they compare only between sites with like neighbours, and to about 0.03 electron. In our tests an imbalance of under 0.2 electron followed the gradient poorly.", "At Zr1, Zr2, Zr3 and Ni, a coarser mesh of k-points may change the gradient by up to a quarter, or by 0.04 × 10²¹ V/m² where it is small.", "Where the asymmetry is near 1, Vzz's sign and axis say little."]}, "run_times": {"this_property": ["Our DFT code, r²SCAN single point with electric field gradients, 2 runs (24 atoms): 33 s (224 k-points) and 59 s (420 k-points) on 16 vCPUs (Intel Xeon).", "Our DFT code, r²SCAN single point (24 atoms, 224 k-points): 52 s on 16 vCPUs (Intel Xeon).", "Together these used 38 vCPU-minutes."]}}